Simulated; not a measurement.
{"formula": "CaBi2O(PO4)2", "space_group": "Pnma", "property": "refractive index and optical absorption", "method": {"name": "r²SCAN by independent particles, moved to HSE06's gap, without excitons, local fields, phonons or spin–orbit coupling", "program": "dft", "known_error": "In our tests on 54 crystals with direct gaps over 1.2 eV, it missed the refractive index measured below the gap by 3% on average, while Abbe numbers were about a quarter too high, and absorption near the edge was often only half the measured."}, "notes": ["If p, d or f levels of Bi form a band edge, spin–orbit coupling mixes them, which can brighten a weak or forbidden transition, though not one that parity forbids, and can shrink the spread between polarisations.", "The onsets share the error of HSE06's gap. In our tests on 56 compounds of Tl, Pb or Bi, HSE06 without spin–orbit coupling missed the measured gap by 0.5 eV on average, and was usually too wide.", "Coordinates of k are in the reciprocal axes of the conventional cell.", "The remaining notes are on the crystal's structure and ground state.", "With spin–orbit coupling a gap in r²SCAN is usually too narrow, so it needn't be nearer the real one than the gap without."], "caution": "Some of these results are doubtful; see the notes after them.", "structure": {"cell": {"a": 15.967, "b": 7.074, "c": 7.006}, "sites": [["Ca", "4c", 0.2208, 0.25, 0.0738], ["Bi", "4a", 0, 0, 0], ["Bi", "4c", 0.1156, 0.25, 0.592], ["P", "4c", 0.3056, 0.25, 0.5775], ["P", "4c", 0.4167, 0.25, 0.0896], ["O", "4c", 0.0811, 0.25, 0.8887], ["O", "4c", 0.243, 0.25, 0.7483], ["O", "4c", 0.2497, 0.25, 0.3992], ["O", "4c", 0.4678, 0.25, 0.9061], ["O", "4c", 0.4807, 0.25, 0.2628], ["O", "8d", 0.1414, 0.5677, 0.0877], ["O", "8d", 0.141, 0.577, 0.6046]], "relaxed_in": "r²SCAN", "starting_structure": "a calculated one from the Materials Project"}, "values": {"refractive_index_at_long_wavelengths": 1.92, "electronic_permittivity": 3.68, "refractive_index_at_589_nm": 1.96, "refractive_index_at_589_nm_by_polarisation": {"along a": 1.99, "along b": 1.98, "along c": 1.91}, "birefringence_at_long_wavelengths": 0.083, "birefringence_at_589_nm": 0.087, "abbe_number": 29, "onset_of_direct_absorption_at_1_per_μm_eV": 4.0, "onset_above_band_gap_eV": 0.12, "onset_of_direct_absorption_at_10_per_μm_eV": 4.65, "direct_absorption_at_589_nm_per_μm": 0, "efficiency_of_an_ideal_solar_cell_0.5_μm_thick_by_direct_absorption_percent": 0.0}, "ground_state": {"method": "r²SCAN", "program": "dft", "energy_above_hull_meV_per_atom": 70, "magnetic_order": "none"}, "notes_on_the_results": {"notes": ["Every transition is moved up by 0.80 eV, which makes the least direct gap 3.91 eV, as in HSE06. The band gap in HSE06 is 3.87 eV, and without phonons nothing is absorbed between the two.", "The transition across r²SCAN's least direct gap, at the zone-boundary point k = (0.5, 0, 0.5), is weak: its Kane energy 2|p|²/m is 0.03 eV, as a mean over polarisations (0.00 along a, 0.08 along b and 0.00 along c). Several states lie at each end, and the Kane energy is summed over those at one end. The first transition at that point whose mean Kane energy is 1 eV or more lies 0.73 eV higher.", "Some polarisation reaches 1 per μm at 3.96 eV, and at 4.56 eV all of them do, a spread of 0.61 eV. By axis, it is first reached at 4.47 eV along a, 3.96 eV along b and 4.47 eV along c. In between, the strongest absorption falls back to 1.0 per μm, at 4.46 eV.", "Up to 11 eV, the mean ε₂, smoothed by 0.1 eV, has a peak of 4.7 at 7.7 eV.", "Spin–orbit coupling, which is left out, narrows the least direct gap by 0.52 eV, and may move the onsets by as much.", "The remaining notes are on the crystal's structure and ground state.", "The ground state's band edges weren't searched for again with spin–orbit coupling, so its gap with that may be too wide.", "Without spin–orbit coupling, a wide gap in r²SCAN of an oxide of Bi is typically within about 10% of the measured edge of absorption."]}, "run_times": {"this_property": ["HSE06 single point with band energies (56 atoms, 8 k-points, bands at 4 k-points): 58 s on 32 vCPUs (Intel Xeon).", "r²SCAN single point with independent-particle optics (56 atoms, 24 k-points, 396 bands, k·p interpolation between the k-points): 70 s on 16 vCPUs (AMD EPYC).", "r²SCAN single point with independent-particle optics (56 atoms, 24 k-points, 1 k-point for the optics, 108 empty bands): 30 s on 16 vCPUs (AMD EPYC).", "Together these used 58 vCPU-minutes."]}}